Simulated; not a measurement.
{"series": "Exchange of hydroxide, oxide or water for H₂O₂, to give Hf(IV) with 1 × peroxide, at a net charge of q", "what_changes": "the net charge q, by protons", "about": "These values are gathered from the members' own records, and the series may have further members that aren't given here. A pair of members is compared in the methods that have both. The methods disagree on it if two put it in opposite orders, each by more than any stated margin, and it's otherwise too close to tell if one is within that margin. Signs are counted likewise. A percentage is null where the mean size is within the margin. Agreement between methods doesn't show that they're right.", "quantities": [{"quantity": "log₁₀ K of exchange, with 12 outer waters", "methods_and_checks": ["Single points in def2-TZVPD and SMD water, with any CCSD(T) in a local approximation (DLPNO) and near its basis limit, on B3LYP-D4's structures and vibrations of the lowest forms that a learned potential proposed, at 25 °C. Any CCSD(T) has ωB97M-V's outer waters. All methods share their arrangements, which scatter by about 6 kJ/mol a solute, so small differences between members may be chance. We found too few measured constants of this sort to check it. As a rough guide, this is the check of our binding constants. Against 553 binding constants that were measured, or follow from measured constants, ωB97M-V's values with 12 outer waters were 2.5 powers of ten off on average (50% of their mean size), with a mean error of +1.8."], "members": [{"member": "q = +2", "note": "[Hf(OH)₂(H₂O)₆]²⁺ + H₂O₂ ⇌ [Hf(HO₂)(OH)(H₂O)₅]²⁺ + 2 H₂O.", "ωB97M-V": 4.6, "PBE0-D3(BJ)": 6.0, "r²SCAN-D4": 5.2, "CCSD(T)": 6.0}, {"member": "q = 0", "note": "[Hf(OH)₄(H₂O)₂] + H₂O₂ ⇌ [Hf(HO₂)(OH)₃(H₂O)₂] + H₂O.", "ωB97M-V": 4.4, "PBE0-D3(BJ)": 4.5, "r²SCAN-D4": 5.4, "CCSD(T)": 5.1}, {"member": "q = −2", "note": "[Hf(OH)₆]²⁻ + H₂O₂ ⇌ [Hf(O₂)(OH)₄(H₂O)]²⁻ + H₂O. Its record lists a doubt.", "ωB97M-V": 4.5, "PBE0-D3(BJ)": 5.0, "r²SCAN-D4": 6.1, "CCSD(T)": 6.8}], "agreement": {"margin": 0.5, "all methods": {"on_each_member's_sign": {"agree": 3, "disagree": 0}, "on_each_pair's_order": {"agree": 0, "disagree": 1, "too_close_to_tell": 2}}, "PBE0-D3(BJ) against ωB97M-V": {"on_each_member's_sign": {"agree": 3, "disagree": 0}, "on_each_pair's_order": {"agree": 0, "disagree": 0, "too_close_to_tell": 3}, "mean_difference": 0.667, "mean_absolute_difference_as_percent_of_the_mean_size": 14.8, "mean_absolute_difference_in_changes_between_members_as_percent_of_their_mean_size": null}, "r²SCAN-D4 against ωB97M-V": {"on_each_member's_sign": {"agree": 3, "disagree": 0}, "on_each_pair's_order": {"agree": 0, "disagree": 0, "too_close_to_tell": 3}, "mean_difference": 1.07, "mean_absolute_difference_as_percent_of_the_mean_size": 23.7, "mean_absolute_difference_in_changes_between_members_as_percent_of_their_mean_size": null}, "CCSD(T) against ωB97M-V": {"on_each_member's_sign": {"agree": 3, "disagree": 0}, "on_each_pair's_order": {"agree": 0, "disagree": 0, "too_close_to_tell": 3}, "mean_difference": 1.47, "mean_absolute_difference_as_percent_of_the_mean_size": 32.6, "mean_absolute_difference_in_changes_between_members_as_percent_of_their_mean_size": null}}}, {"quantity": "log₁₀ K of exchange, with no outer waters", "methods_and_checks": ["Single points in def2-TZVPD and SMD water, with any CCSD(T) in a local approximation (DLPNO) and near its basis limit, on B3LYP-D4's structures and vibrations of the lowest forms that a learned potential proposed, at 25 °C. Each species' form was chosen by ωB97M-V, allowing for outer waters, and so needn't be its lowest without them, or in another method. We found too few measured constants of this sort to check it. As a rough guide, this is the check of our binding constants. Against 553 binding constants that were measured, or follow from measured constants, ωB97M-V's values with no outer waters were 9.3 powers of ten off on average (185% of their mean size), with a mean error of +9.3."], "members": [{"member": "q = +2", "note": "[Hf(OH)₂(H₂O)₆]²⁺ + H₂O₂ ⇌ [Hf(HO₂)(OH)(H₂O)₅]²⁺ + 2 H₂O.", "ωB97M-V": 3.9, "PBE0-D3(BJ)": 4.7, "r²SCAN-D4": 4.6, "LC-ωPBE-D3(BJ)": 4.4, "CCSD(T)": 5.3}, {"member": "q = 0", "note": "[Hf(OH)₄(H₂O)₂] + H₂O₂ ⇌ [Hf(HO₂)(OH)₃(H₂O)₂] + H₂O.", "ωB97M-V": 0.3, "PBE0-D3(BJ)": -0.3, "r²SCAN-D4": 1.1, "LC-ωPBE-D3(BJ)": -0.6, "CCSD(T)": 1.0}, {"member": "q = −2", "note": "[Hf(OH)₆]²⁻ + H₂O₂ ⇌ [Hf(O₂)(OH)₄(H₂O)]²⁻ + H₂O. Its record lists a doubt.", "ωB97M-V": 2.8, "PBE0-D3(BJ)": 3.0, "r²SCAN-D4": 4.7, "LC-ωPBE-D3(BJ)": 2.0, "CCSD(T)": 5.1}], "agreement": {"margin": 0.5, "all methods": {"on_each_member's_sign": {"agree": 2, "disagree": 1}, "on_each_pair's_order": {"agree": 2, "disagree": 0, "too_close_to_tell": 1}}, "PBE0-D3(BJ) against ωB97M-V": {"on_each_member's_sign": {"agree": 2, "disagree": 0, "too_close_to_tell": 1}, "on_each_pair's_order": {"agree": 3, "disagree": 0}, "mean_difference": 0.133, "mean_absolute_difference_as_percent_of_the_mean_size": 22.9, "mean_absolute_difference_in_changes_between_members_as_percent_of_their_mean_size": 38.9}, "r²SCAN-D4 against ωB97M-V": {"on_each_member's_sign": {"agree": 2, "disagree": 0, "too_close_to_tell": 1}, "on_each_pair's_order": {"agree": 2, "disagree": 0, "too_close_to_tell": 1}, "mean_difference": 1.13, "mean_absolute_difference_as_percent_of_the_mean_size": 48.6, "mean_absolute_difference_in_changes_between_members_as_percent_of_their_mean_size": 33.3}, "LC-ωPBE-D3(BJ) against ωB97M-V": {"on_each_member's_sign": {"agree": 2, "disagree": 0, "too_close_to_tell": 1}, "on_each_pair's_order": {"agree": 3, "disagree": 0}, "mean_difference": -0.4, "mean_absolute_difference_as_percent_of_the_mean_size": 31.4, "mean_absolute_difference_in_changes_between_members_as_percent_of_their_mean_size": 38.9}, "CCSD(T) against ωB97M-V": {"on_each_member's_sign": {"agree": 2, "disagree": 0, "too_close_to_tell": 1}, "on_each_pair's_order": {"agree": 2, "disagree": 0, "too_close_to_tell": 1}, "mean_difference": 1.47, "mean_absolute_difference_as_percent_of_the_mean_size": 62.9, "mean_absolute_difference_in_changes_between_members_as_percent_of_their_mean_size": 44.4}}}, {"quantity": "the product's shortest bond from the centre to that ligand, in Å", "methods_and_checks": ["B3LYP-D4 in C-PCM water, with no outer waters. Each species' form was chosen by ωB97M-V, allowing for outer waters, and so needn't be its lowest without them, or in another method."], "members": [{"member": "q = +2", "note": "In [Hf(HO₂)(OH)(H₂O)₅]²⁺.", "B3LYP-D4": 2.087}, {"member": "q = 0", "note": "In [Hf(HO₂)(OH)₃(H₂O)₂].", "B3LYP-D4": 2.1}, {"member": "q = −2", "note": "In [Hf(O₂)(OH)₄(H₂O)]²⁻.", "B3LYP-D4": 2.089}]}]}